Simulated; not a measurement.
{"formula": "Ba3Sb2O", "space_group": "Pbam", "property": "band gap under pressure", "method": {"name": "r²SCAN+rVV10, from cells of slightly less and more volume with the shape and atoms relaxed, at 0 K", "program": "dft", "known_error": "In our tests of r²SCAN on nine mostly stiff crystals without moments, the gap's dE/d ln V was on average 1.0 eV from the measured one and its dE/dP 7 meV per GPa, though a soft crystal's error per GPa can be many times that."}, "notes": ["The slopes leave out spin–orbit coupling, which can change them.", "The remaining notes are on the crystal's structure and ground state.", "Without spin–orbit coupling, a narrow gap in r²SCAN+rVV10 of a compound of Sb, Te, Hg or Tl can be too wide as well as too narrow."], "caution": "Some of these results are doubtful; see the notes after them.", "structure": {"cell": {"a": 12.45, "b": 12.689, "c": 5.087}, "sites": [["Ba", "4g", 0.0289, 0.1734, 0], ["Ba", "4g", 0.1812, 0.5157, 0], ["Ba", "4h", 0.2445, 0.7391, 0.5], ["Sb", "4h", 0.0121, 0.3879, 0.5], ["Sb", "4h", 0.1121, 0.9785, 0.5], ["O", "4g", 0.2299, 0.1942, 0]], "relaxed_in": "r²SCAN+rVV10", "starting_structure": "a measured one from the Crystallography Open Database"}, "values": {"gap_slope_with_pressure_meV_per_GPa": null, "gap_slope_with_log_volume_eV": null, "least_direct_gap_slope_with_log_volume_eV": -1.35, "hydrostatic_bulk_modulus_GPa": 35.1}, "ground_state": {"method": "r²SCAN+rVV10", "program": "dft", "energy_above_hull_meV_per_atom": 0, "band_gap_eV": 0.66, "band_gap_with_spin_orbit_eV": 0.61, "magnetic_order": "none"}, "notes_on_the_results": {"notes": ["With 2% less and more volume (steps of 0.02 in ln V), and the shape and atoms relaxed, the pressure changes by +0.74 and −0.67 GPa, which is a bulk modulus of 35.1 GPa. Each 1% of volume changes a by 0.36%, b by 0.41% and c by 0.23%.", "The r²SCAN+rVV10 gap changes by +21 meV when squeezed and by −37 meV when stretched. Those make no single slope. The squeezed side alone gives a dE/d ln V of −1.05 eV and the stretched side −1.87, and neither counts as a result.", "The least direct gap changes by +27 meV when squeezed and by −27 meV when stretched, so its dE/d ln V is −1.35 eV and its dE/dP is 38.5 meV per GPa."]}, "run_times": {"this_property": ["r²SCAN+rVV10 relaxation in a fixed cell, 6 runs (24 atoms, 72 k-points): from 33 s (3 steps) to 56 s (5 steps) on 16 vCPUs (AMD EPYC), summing to 4.6 min.", "r²SCAN+rVV10 single point with band energies, 3 runs (24 atoms, 32 k-points, bands at 18 k-points): 16 to 19 s each on 16 vCPUs (AMD EPYC), summing to 53 s.", "Together these used 87 vCPU-minutes."]}}